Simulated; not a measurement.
{"formula": "CsKSnF4", "space_group": "I4mm", "property": "relaxed structure and formation energy", "method": {"name": "r²SCAN+rVV10", "program": "dft", "known_error": "On layered crystals in our tests, it missed measured formation enthalpies by 0.08 eV per atom and volumes by 1.9% on average; but in 131 F-rich crystals, r²SCAN+rVV10, mostly without a U, made every volume smaller than the measured one, by 6% on average. Its competing phases and elements may have used any of our builds. Put on one zero, their energies agreed within 0.13 meV per atom in nine of ten, but about one magnetic run in fifty ended in another state."}, "notes": ["A learned potential took the relaxation's first steps, and DFT finished it. No distortion of lower symmetry was looked for, except any that an order of spins or orbitals brings, so the crystal may be unstable against one.", "The values with spin–orbit coupling rest on a further run, with no atom moved. All the others leave it out.", "The hull is built from a list of measured and predicted phases of these elements, in the same method. Most of those were relaxed by a learned potential and then loosely by DFT, which in a few left the potential's cell as it was.", "A label such as F1 counts that element's sites, in the structure's order.", "The formation energy is relative to bcc Cs, bcc K, grey Sn and F₂ molecules.", "Our list of phases has no other structure of this formula, so none was compared.", "The gap of a halide in r²SCAN+rVV10 is typically 25 to 35% too narrow, by our tests."], "structure": {"cell": {"a": 4.27, "c": 16.836}, "sites": [["Cs", "2a", 0, 0, 0], ["K", "2a", 0, 0, 0.3262], ["Sn", "2a", 0, 0, 0.6937], ["F", "2a", 0, 0, 0.4733], ["F", "2a", 0, 0, 0.8182], ["F", "4b", 0, 0.5, 0.2282]], "relaxed_in": "r²SCAN+rVV10", "before_relaxation": {"source": "a calculated one from the Alexandria database", "space_group": "I4mm", "cell": {"a": 4.461, "c": 16.727}, "sites": [["Cs", "2a", 0, 0, 0], ["K", "2a", 0, 0, 0.3244], ["Sn", "2a", 0, 0, 0.6949], ["F", "2a", 0, 0, 0.476], ["F", "2a", 0, 0, 0.822], ["F", "4b", 0, 0.5, 0.2243]]}}, "values": {"formation_energy_eV_per_atom": -2.748, "energy_above_hull_meV_per_atom": 75, "cohesive_energy_eV_per_atom": 3.99, "band_gap_eV": 4.01, "gap_is_direct": false, "least_direct_gap_eV": 4.29, "density_g_per_cm3": 3.97, "volume_Å3_per_atom": 21.93, "magnetic_order": "none", "formation_energy_with_spin_orbit_eV_per_atom": -2.743, "band_gap_with_spin_orbit_eV": 4.0, "least_direct_gap_with_spin_orbit_eV": 4.23, "dimensions_of_bonding": 2, "is_polar": true, "nearest_neighbours_Å": {"Sn–F": 2.1, "K–F": 2.48, "Cs–F": 3.05}, "neighbours": {"Cs": "5 F (4 at 3.05 and 1 at 3.06 Å)", "K": "9 F (1 at 2.48, 4 at 2.70 and 4 at 3.02 Å)", "Sn": "5 F (1 at 2.10 and 4 at 2.21 Å)", "F1": "1 K at 2.48 Å and 4 Cs at 3.05 Å", "F2": "1 Sn at 2.10 Å, 4 K at 3.02 Å and 1 Cs at 3.06 Å", "F3": "2 Sn at 2.21 Å (150° apart) and 2 K at 2.70 Å"}, "shortest_distances_of_other_pairs_Å": {"K–Sn": 3.75}, "lowest_mixture_of_other_formulas": [{"formula": "Cs2SnF6", "space_group": "P-3m1", "share_of_atoms": 0.643, "formation_energy_eV_per_atom": -3.072, "structure_is_from": "the Materials Project"}, {"formula": "KF", "space_group": "Fm-3m", "share_of_atoms": 0.286, "formation_energy_eV_per_atom": -2.967, "structure_is_from": "the Materials Project"}, {"formula": "Sn", "share_of_atoms": 0.071}], "energy_above_that_mixture_meV_per_atom": 75}, "notes_on_the_results": {"notes": ["Through its 5 F, Sn shares corners with 4 Sn (Sn–F–Sn 150°). That count leaves out Cs and K.", "The strongest bonds, judged by their lengths, form layers, and the shortest contact between those is Sn–F at 3.71 Å.", "No moments survive from a start with parallel spins.", "The band gap is indirect, from the zone-boundary point k = (0.5, 0.5, 0) to the zone-boundary point k = (0.5, 0, 0.5). The least direct gap lies at the zone-boundary point k = (0.5, 0.5, 0). Here k is in the reciprocal axes of the conventional cell."]}, "run_times": {"relaxation_and_ground_state": ["The learned potential PET-MAD, first guess at the structure, which DFT may not use (7 atoms): 9 s on 4 vCPUs (AMD EPYC).", "r²SCAN+rVV10 single point, 2 runs (7 atoms): 9 s (75 k-points) and 15 s (64 k-points, spin-polarised) on 4 vCPUs (Intel Xeon).", "r²SCAN+rVV10 relaxation, 2 runs (7 atoms): 9 s (243 k-points, 2 steps) and 17 s (64 k-points, 7 steps) on 4 vCPUs (Intel Xeon).", "r²SCAN+rVV10 single point with band energies, 2 runs (7 atoms, 64 k-points): 10 s (bands at 56 k-points) and 10 s (bands at 22 k-points) on 4 vCPUs (Intel Xeon).", "r²SCAN+rVV10+SOC single point with band energies (7 atoms, 75 k-points, bands at 9 k-points): 19 s on 4 vCPUs (Intel Xeon).", "Together these used 6.5 vCPU-minutes."]}}